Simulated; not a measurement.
{"material": "LiCd", "space_group": "Fd-3m (227)", "method": "Plane-wave PAW DFT in our DFT code, on a perfect, fully ordered crystal, which may really be disordered, or stable only at another pressure or temperature. The main method, r²SCAN, relaxed it at 0 K within its space group, and searched its primitive cell for a lower electronic or magnetic state. Its Fermi surface is in r²SCAN, PBEsol, LAK (the meta-GGA of Lebeda, Aschebrock and Kümmel), HSE06 and r²SCAN with spin–orbit coupling, all from that structure and any moments, with no further search. Spin–orbit coupling is left out unless it's named. The interpolated bands were cut into sheets at a row of energies, for a thermal mean at 295 K, and Chambers's formula was summed over the electrons' semiclassical orbits on them, without magnetic breakdown. Except in any section on phonons, the scattering isn't calculated. Every state is assumed to have either the same mean free path λ or the same relaxation time, whose size then cancels from the weak-field Hall coefficient.", "definitions": "The Hall tensor R is that of E = (R B) × J, and is negative for electrons. Its mean is a third of its trace. The Hall density is 1/|eR|, from that mean, and counts the carriers only for a single round pocket. ρλ is the resistivity times an equal path, and its mean is that of the mean conductivity. The Hall mobility is the size of the mean R over the mean resistivity, so in an anisotropic metal it mixes directions. It's left out where the anisotropy is extreme, or puts it above the mobility for every choice of axes. The ballistic conductance is per area of the named plane. x lies along a, y in the plane of a and b, and z at right angles to both.", "tests": "Our tests, as shares of a Hall tensor's largest component (or of 0.5e-10 m³/C, if that is more), for assumed scattering: in the main method, finer meshes and sheets moved about 4,000 metals' tensors at 0 K by a median 0.3%, about one in 100 by over 10%, and the worst by 56%. Our own sum over the triangles stands in for the orbits where the usual sheets failed, where ρλ differs over tenfold between directions, or where the tensors at 0 and 295 K lie very far apart. In PBEsol, VASP with BoltzTraP2 repeated 131 cells of up to 8 atoms within a median 2.5% for equal paths and 5% for equal times, though a tenth were over about 20% off, and the worst 73%. The finer settings moved the mean transverse magnetoresistance at 100 T nm by a median 0.3% of itself and up to 20%, where it's over 0.001%. HSE06's k-mesh is twice as coarse as the others', and neither it nor the phonons' meshes were tested.", "lab_check": "Our Hall coefficients missed their lab check, which was fixed beforehand for equal paths. In 15 nonmagnetic compounds at room temperature, two of them silicides and none an aluminide, the main method's differed from the measured ones by a median 59%, with one sign wrong, and 5 of 14 elements' signs were wrong too. For equal times the compounds' differed by 57%, with no sign wrong. With the phonons' own scattering they differed by 39%, with no sign wrong, in the 14 that gave a value. Most of the measurements are of films or were read off figures, and three doubtful ones were left out. Other studies of three of our worst misses, which we looked for only afterwards, differ from those used by up to tenfold and lie nearer to ours, so these figures may overstate our errors up to twofold.", "series": ["Crystals in Fd-3m with 2 Li and 2 X in the primitive cell: Hall coefficients"], "doubts": ["Some of these results are doubtful; see the notes after them."], "with_the_phonons'_scattering": {"method": "The linearised Boltzmann equation was solved at 295 K, at each functional's own 0 K lattice and without spin–orbit coupling, with harmonic phonons and their couplings from density-functional perturbation theory. It leaves out thermal expansion, anharmonicity, defects and all other scattering. The mean free path is ρλ over the resistivity, averaged over three axes.", "by_method": {"r²SCAN": {"Hall_coefficient_1e-10_m3_C": 1.54, "resistivity_uohm_cm": 8.12, "mean_free_path_nm": 12.5, "Hall_mobility_cm2_V_s": 19.0, "cell_lengths_A": [6.673, 6.673, 6.673]}, "PBEsol": {"Hall_coefficient_1e-10_m3_C": 1.5, "resistivity_uohm_cm": 7.82, "mean_free_path_nm": 12.7, "Hall_mobility_cm2_V_s": 19.0, "cell_lengths_A": [6.603, 6.603, 6.603]}, "RPBE": {"Hall_coefficient_1e-10_m3_C": 1.54, "resistivity_uohm_cm": 10.7, "mean_free_path_nm": 10.1, "Hall_mobility_cm2_V_s": 14.0, "cell_lengths_A": [6.848, 6.848, 6.848]}}, "the_resistivity's_lab_check": "This method missed its lab check. At room temperature the main method differed from the measured phonon-limited resistivities of 10 compounds by a factor of 1.6 on average (7 too low). Studies of one compound can differ by 70%. It differed from 16 less certain values, most of which include defects' resistance, by a factor of 1.9 on average (15 too low)."}, "Hall_coefficient_at_295_K_for_assumed_scattering_1e-10_m3_C": {"r²SCAN": {"equal_mean_free_paths": 0.66, "equal_relaxation_times": 1.17}, "PBEsol": {"equal_mean_free_paths": 0.655, "equal_relaxation_times": 1.22}, "LAK": {"equal_mean_free_paths": 0.678, "equal_relaxation_times": 0.977}, "HSE06": {"equal_mean_free_paths": 0.664, "equal_relaxation_times": 1.09}, "r²SCAN with spin–orbit coupling": {"equal_mean_free_paths": 0.67, "equal_relaxation_times": 1.11}}, "its_mean_for_equal_paths": {"sign": "All 5 methods with a value have it positive, though they share that assumption.", "range_across_methods_1e-10_m3_C": 0.023, "as_percent_of_their_mean_size": 3.5}, "from_that_mean": {"r²SCAN": {"sign": "as of holes", "Hall_density_1e22_per_cm3": 9.45, "Hall_density_per_atom": 1.76, "Hall_mobility_for_each_nm_of_path_cm2_V_s": 0.652}, "PBEsol": {"sign": "as of holes", "Hall_density_1e22_per_cm3": 9.53, "Hall_density_per_atom": 1.77, "Hall_mobility_for_each_nm_of_path_cm2_V_s": 0.644}, "LAK": {"sign": "as of holes", "Hall_density_1e22_per_cm3": 9.2, "Hall_density_per_atom": 1.71, "Hall_mobility_for_each_nm_of_path_cm2_V_s": 0.678}, "HSE06": {"sign": "as of holes", "Hall_density_1e22_per_cm3": 9.39, "Hall_density_per_atom": 1.74, "Hall_mobility_for_each_nm_of_path_cm2_V_s": 0.66}, "r²SCAN with spin–orbit coupling": {"sign": "as of holes", "Hall_density_1e22_per_cm3": 9.32, "Hall_density_per_atom": 1.73, "Hall_mobility_for_each_nm_of_path_cm2_V_s": 0.658}}, "by_band_in_r²SCAN_for_equal_paths": {"about": "The bands near the Fermi level, upwards in energy, but for those with next to no part. Two that a screw axis sticks together on a face of the zone count as one.", "bands": [{"percent_of_the_conductivity": 13.0, "part_of_the_mean_Hall_coefficient_1e-10_m3_C": 0.535}, {"percent_of_the_conductivity": 43.7, "part_of_the_mean_Hall_coefficient_1e-10_m3_C": 0.5}, {"percent_of_the_conductivity": 43.3, "part_of_the_mean_Hall_coefficient_1e-10_m3_C": -0.375}]}, "magnetoresistance": {"about": "The rise of the resistivity in a field, in % and to no finer than 0.001, for equal paths. It depends only on the field times the path. A mean is over fields and currents along x, y and z. These values have no lab check.", "transverse_mean": {"r²SCAN": {"100 T nm": 0.52, "1000 T nm": 19.0}, "PBEsol": {"100 T nm": 0.5, "1000 T nm": 19.0}, "LAK": {"100 T nm": 0.56, "1000 T nm": 20.0}, "HSE06": {"100 T nm": 0.54, "1000 T nm": 19.0}, "r²SCAN with spin–orbit coupling": {"100 T nm": 0.45, "1000 T nm": 19.0}}, "longitudinal_mean": {"r²SCAN": {"100 T nm": 0.34, "1000 T nm": 10.0}, "PBEsol": {"100 T nm": 0.33, "1000 T nm": 10.0}, "LAK": {"100 T nm": 0.32, "1000 T nm": 10.0}, "HSE06": {"100 T nm": 0.33, "1000 T nm": 10.0}, "r²SCAN with spin–orbit coupling": {"100 T nm": 0.25, "1000 T nm": 10.0}}}, "Fermi_surface": {"r²SCAN": {"rho_lambda_1e-16_ohm_m2": 10.1, "mean_speed_1e5_m_s": 11.5, "ballistic_conductance_1e15_S_m2": {"(001)": 0.748, "(110)": 0.725, "(111)": 0.751}}, "PBEsol": {"rho_lambda_1e-16_ohm_m2": 10.2, "mean_speed_1e5_m_s": 10.8, "ballistic_conductance_1e15_S_m2": {"(001)": 0.745, "(110)": 0.723, "(111)": 0.748}}, "LAK": {"rho_lambda_1e-16_ohm_m2": 10.0, "mean_speed_1e5_m_s": 11.9, "ballistic_conductance_1e15_S_m2": {"(001)": 0.756, "(110)": 0.734, "(111)": 0.762}}, "HSE06": {"rho_lambda_1e-16_ohm_m2": 10.1, "mean_speed_1e5_m_s": 12.4, "ballistic_conductance_1e15_S_m2": {"(001)": 0.752, "(110)": 0.73, "(111)": 0.756}}, "r²SCAN with spin–orbit coupling": {"rho_lambda_1e-16_ohm_m2": 10.2, "mean_speed_1e5_m_s": 11.4, "ballistic_conductance_1e15_S_m2": {"(001)": 0.742, "(110)": 0.722, "(111)": 0.748}}}, "at_0_K": {"Hall_coefficient_1e-10_m3_C": {"r²SCAN": {"equal_mean_free_paths": 0.66, "equal_relaxation_times": 1.17}}, "largest_change_of_a_component_with_finer_meshes_and_sheets_in_r²SCAN": {"equal_mean_free_paths": {"1e-10_m3_C": 0.001, "percent_of_the_largest_component": 0.1}, "equal_relaxation_times": {"1e-10_m3_C": 0.001, "percent_of_the_largest_component": 0.1}}}, "copper_calculated_likewise": {"Hall_coefficient_at_295_K_1e-10_m3_C": {"with_the_phonons'_scattering": {"r²SCAN": -0.399, "PBEsol": -0.389, "RPBE": -0.477}, "equal_mean_free_paths": {"r²SCAN": -0.357, "PBEsol": -0.358, "LAK": -0.35, "HSE06": -0.375}, "equal_relaxation_times": {"r²SCAN": -0.452, "PBEsol": -0.453, "LAK": -0.444, "HSE06": -0.472}}, "transverse_magnetoresistance_at_100_T_nm_percent": {"r²SCAN": 0.027, "PBEsol": 0.027, "LAK": 0.027, "HSE06": 0.028}}, "structure_in_r²SCAN": {"conventional_cell": {"lengths_A": [6.6726, 6.6726, 6.6726], "angles_deg": [90.0, 90.0, 90.0]}, "primitive_vectors_A": [[0.0, 3.3363, 3.3363], [3.3363, 0.0, 3.3363], [3.3363, 3.3363, 0.0]], "fractional_sites": [["Li", 0.75, 0.75, 0.75], ["Li", 0.5, 0.5, 0.5], ["Cd", 0.0, 0.0, 0.0], ["Cd", 0.25, 0.25, 0.25]]}, "notes_on_the_results": {"doubts": ["In HSE06 the program warned of a possible lower state, with a gap or unpaired spins, though true metals can get that warning too. None was searched for."]}, "run_times": ["r²SCAN relaxation of the crystal, with a search for lower electronic states, in our DFT code (4 atoms): 13 s on 32 vCPUs (AMD EPYC).", "r²SCAN Fermi sheets at 295 K, with their orbits in a magnetic field, in our DFT code (4 atoms): 97 s on 16 vCPUs (Intel Xeon).", "r²SCAN Fermi sheets at 0 K, with their orbits in a magnetic field, in our DFT code, 2 runs (4 atoms): 17 to 68 s each on 16 vCPUs (Intel Xeon).", "PBEsol Fermi sheets at 295 K, with their orbits in a magnetic field, in our DFT code (4 atoms): 47 s on 16 vCPUs (AMD EPYC).", "LAK Fermi sheets at 295 K, with their orbits in a magnetic field, in our DFT code (4 atoms): 48 s on 16 vCPUs (AMD EPYC).", "HSE06 Fermi sheets at 295 K, with their orbits in a magnetic field, in our DFT code (4 atoms): 82 s on 16 vCPUs (AMD EPYC).", "r²SCAN with spin–orbit coupling Fermi sheets at 295 K, with their orbits in a magnetic field, in our DFT code (4 atoms): 56 s on 16 vCPUs (AMD EPYC).", "r²SCAN phonons and their Hall coefficient, in our DFT code (4 atoms): 255 s on 32 vCPUs (Intel Xeon).", "PBEsol relaxation of the crystal, with a search for lower electronic states, in our DFT code (4 atoms): 18 s on 32 vCPUs (AMD EPYC).", "PBEsol phonons and their Hall coefficient, in our DFT code (4 atoms): 163 s on 32 vCPUs (AMD EPYC).", "RPBE relaxation of the crystal, with a search for lower electronic states, in our DFT code (4 atoms): 21 s on 32 vCPUs (AMD EPYC 9755).", "RPBE phonons and their Hall coefficient, in our DFT code (4 atoms): 165 s on 32 vCPUs (AMD EPYC)."]}